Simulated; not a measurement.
{"formula": "Co3Rh2", "space_group": "Immm", "property": "electric field gradients and quadrupole couplings", "method": {"name": "r²SCAN", "program": "dft", "known_error": "In our tests on 74 crystals, none a known magnet or with a U, 83 quadrupole couplings lay typically 10% from the measured ones, but small ones can be far off, and in four salts with nearly degenerate d orbitals Fe's Mössbauer splittings were mostly 1.6 to 3 times too large."}, "notes": ["The gradients are for atoms at rest. Vzz is the tensor's principal value of largest size. A coupling is the size of eQVzz/h, for the isotope's tabulated quadrupole moment Q (Stone, IAEA, INDC(NDS)-0833, 2021). A site's number counts its element's sites in the structure's order.", "The gradients are those of the magnetic state, whose order, uneven filling of the orbitals or slight distortion can give a site a gradient or an asymmetry that the structure's symmetry forbids. Where it makes a site's atoms differ, the largest is given. An NQR line leaves out the hyperfine field of that order, which would split it.", "The remaining notes are on the crystal's structure and ground state.", "r²SCAN puts the magnetic metals Cr, Fe and Co too low in energy beside many of their compounds, so one that has been made can seem unstable, most of all where that element is among its competing phases.", "r²SCAN can give a metal moments that are too large, or that the real one lacks, and can choose the wrong order."], "caution": "Some of these results are doubtful; see the notes after them.", "structure": {"cell": {"a": 2.66, "b": 3.534, "c": 13.174}, "sites": [["Co", "2a", 0, 0, 0], ["Co", "4i", 0, 0, 0.2027], ["Rh", "4i", 0, 0, 0.3962]], "relaxed_in": "r²SCAN", "starting_structure": "a calculated one from the Alexandria database"}, "values": {"sites": {"Co1": {"Vzz_1e21_V_per_m2": 2.08, "asymmetry": 0.18, "Vzz_axis": "along b", "isotope": "59Co", "quadrupole_coupling_size_MHz": 21.2, "highest_NQR_line_MHz": 4.52}, "Co2": {"Vzz_1e21_V_per_m2": -0.95, "asymmetry": 0.39, "Vzz_axis": "along c (along its bonds to Co and Rh)", "isotope": "59Co", "quadrupole_coupling_size_MHz": 9.68, "highest_NQR_line_MHz": 2.04}, "Rh": {"Vzz_1e21_V_per_m2": 2.77, "asymmetry": 0.66}}}, "ground_state": {"method": "r²SCAN", "program": "dft", "energy_above_hull_meV_per_atom": 44, "magnetic_order": "ferromagnetic"}, "notes_on_the_results": {"notes": ["By Löwdin's projections, Co1's d orbitals hold 7.60 electrons, and dxy + dx²−y² − (dxz + dyz)/2 − dz² is +0.10, with z along the axis of Vzz; Co2's d orbitals hold 7.65 electrons, and dxy + dx²−y² − (dxz + dyz)/2 − dz² is −0.02, with z along the axis of Vzz. These counts move charge from anions to cations, so they compare only between sites with like neighbours, and to about 0.03 electron. A positive imbalance makes Vzz more positive, but uneven p orbitals, which aren't counted, often outweigh it.", "At Rh, a coarser mesh of k-points may change the gradient by up to a quarter, or by 0.04 × 10²¹ V/m² where it is small.", "The remaining notes are on the crystal's structure and ground state.", "The ground state leaves out spin–orbit coupling, which is strong on Rh, and can change or remove the moments, and with them the order and any gap."]}, "run_times": {"this_property": ["r²SCAN single point with electric field gradients, 2 runs (5 atoms, spin-polarised): 73 s (3,125 k-points) and 2.8 min (7,500 k-points) on 16 vCPUs (Intel Xeon).", "r²SCAN single point (5 atoms, 1,620 k-points, spin-polarised): 3.1 min on 4 vCPUs (Intel Xeon).", "Together these used 77 vCPU-minutes."]}}